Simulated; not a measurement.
{"material": "amorphous Ta₅₀Bi₄₅Ge₅ oxide", "nominal_atomic_percent": {"Bi": 14.88, "Ge": 1.65, "O": 66.94, "Ta": 16.53}, "how_its_cells_were_made": "The learned potential PET-MAD-S 1.6 cooled 6 melts of about 102 atoms (starting temperature 4000 to 4400 K) at 88 to 98 K/ps, with its pressure corrected to DFT's, to 45% of their starting temperature, and then to 300 K in a few ps. VASP, in r²SCAN+rVV10 without spin, then relaxed each glass's atoms and volume at 0 K. Springs kept the hot anions from pairing. So fast a quench leaves more disorder than a real glass has, and the composition may really crystallise or unmix.", "cell": "Number 5 of 6. One cell's values scatter about the glass's.", "atoms_in_the_cell": {"Bi": 15, "Ge": 1, "O": 67, "Ta": 17}, "structure": {"method": "A learned potential's quench, last relaxed in r²SCAN+rVV10 by our DFT code.", "cubic_cell_side_angstrom": 11.465, "positions_angstrom": {"Bi": [[3.7, 9.1, 5.03], [5.44, 0.92, 4.92], [3.69, 5.58, 10.68], [6.03, 5.81, 7.78], [10.13, 1.57, 1.91], [7.87, 3.82, 4.46], [0.28, 9.04, 6.34], [5.47, 11.23, 0.29], [1.57, 5.27, 8.16], [8.85, 9.39, 1.37], [4.48, 3.65, 2.69], [8.71, 0.59, 10.3], [5.64, 7.26, 1.89], [8.56, 5.84, 10.84], [1.2, 0.74, 8.68]], "Ge": [[6.5, 8.25, 10.02]], "O": [[10.28, 2.33, 11.36], [6.87, 8.46, 3.09], [6.88, 5.91, 3.93], [8.06, 4.03, 0.46], [1.02, 2.81, 1.56], [7.46, 11.17, 8.44], [10.64, 1.43, 8.81], [6.86, 9.79, 10.91], [6.89, 1.42, 11.24], [9.63, 9.61, 10.78], [0.25, 10.05, 8.48], [8.36, 9.2, 5.24], [2.9, 11.11, 0.36], [8.99, 1.83, 4.29], [1.9, 8.97, 2.02], [6.43, 2.82, 3.33], [9.42, 4.35, 3.04], [0.76, 1.1, 6.53], [11.02, 11.34, 4.17], [4.89, 1.15, 7.15], [2.71, 7.19, 0.43], [1.86, 4.38, 5.99], [7.76, 7.33, 9.06], [4.9, 0.05, 9.75], [9.14, 5.06, 8.11], [3.53, 2.23, 4.87], [2.87, 5.16, 1.87], [9.95, 2.86, 6.57], [2.05, 0.31, 2.97], [0.4, 2.49, 4.48], [0.25, 0.13, 1.35], [0.91, 8.93, 11.01], [4.61, 8.97, 0.93], [10.83, 7.03, 6.63], [9.51, 6.98, 3.82], [8.18, 2.61, 9.29], [7.92, 6.83, 6.34], [9.37, 6.91, 1.2], [3.79, 4.76, 8.36], [5.74, 3.72, 6.84], [5.1, 2.73, 9.63], [1.51, 1.83, 10.79], [3.79, 1.94, 1.66], [0.56, 6.45, 3.04], [3.66, 7.34, 3.42], [6.65, 4.88, 9.83], [3.87, 10.07, 7.29], [11.13, 3.95, 9.4], [10.6, 7.14, 9.32], [8.79, 0.1, 1.17], [2.56, 6.88, 9.17], [11.12, 4.92, 0.81], [6.44, 10.7, 6.23], [5.32, 3.96, 0.74], [5.76, 9.08, 8.52], [9.56, 0.07, 6.49], [10.68, 9.34, 2.38], [5.03, 7.17, 9.61], [1.58, 9.49, 4.56], [1.81, 4.55, 10.35], [6.94, 7.24, 0.06], [2.08, 8.24, 7.04], [4.59, 7.24, 6.88], [4.44, 10.83, 4.08], [3.34, 9.28, 9.88], [2.55, 2.47, 7.67], [9.3, 8.99, 7.81]], "Ta": [[4.46, 2.94, 7.95], [3.7, 8.24, 8.23], [11.02, 8.91, 9.8], [7.88, 7.44, 4.45], [2.08, 1.21, 1.29], [0.43, 3.45, 11.23], [10.35, 5.81, 2.34], [8.29, 10.28, 6.81], [5.48, 10.97, 8.07], [10.5, 1.38, 5.29], [0.72, 10.34, 2.95], [1.9, 2.59, 5.7], [6.6, 3.34, 10.97], [2.26, 6.84, 2.3], [9.74, 3.14, 8.4], [2.8, 9.21, 0.19], [9.32, 6.92, 7.7]]}}, "density": {"method": "The volume that VASP's r²SCAN+rVV10 gave after the learned potential's quench.", "known_error": "It was 4% from the measured density (root mean square) in 45 oxide glasses and dense films.", "g_per_cm3": 8.1}, "thermal_conductivity": {"method": "Calculated by the harmonic theory of Allen and Feldman, in r²SCAN+rVV10 without spin, by our plane-wave PAW DFT code. That relaxed the cell's atoms again at its volume, to 0.003 eV/Å, and found its force constants by perturbation theory, at 500 eV and Γ. They were interpolated to 4×4×4 wavevectors, with the long-ranged forces of the Born charges. A mode's diffusivity sums its couplings to the others by the heat flux, and we gave that sum's delta function a Gaussian's standard deviation of 0.94 meV, which is four spacings of the lower half of the modes. The modes have Bose–Einstein statistics, and the structure is frozen at every temperature. Anharmonicity, the long free paths of sound waves, any electrons' heat and a film's interfaces are left out.", "known_error": "It usually reads low, and it failed its check on films. For about 55 bulk oxide glasses at room temperature, it gave a median 0.8 of the measured value, and 0.65 to 1.1 for eight in ten. About a quarter of those were measured as diffusivities, which we multiplied by our own heat capacities. For 19 oxide and nitride films the median was 0.8 too, but that range was 0.5 to 1.6, and it predicted the changes between one laboratory's films no better than assuming none. In–Zn and In–Ga–Zn oxides read 0.45 to 0.75, and no oxide of Hf or Zr could be checked. Other temperatures are nearly unchecked, and the cold values can be much lower still, as Si₃N₄'s was at 100 K.", "at_300_k_w_per_m_k": 0.614, "along_x_y_and_z_at_300_k_w_per_m_k": [0.574, 0.682, 0.586], "by_temperature_w_per_m_k": {"100 K": 0.323, "150 K": 0.431, "200 K": 0.511, "250 K": 0.57, "300 K": 0.614, "400 K": 0.669, "500 K": 0.701, "600 K": 0.72}}, "dielectric_response": {"method": "Perturbation theory in r²SCAN+rVV10 by our DFT code, on a shifted 2×2×2 mesh, with the ions' part from the harmonic modes at Γ. One soft mode can dominate that part in a cell.", "known_error": "These weren't themselves checked against measurements. In 356 oxide cells both constants were a median 2% above those of a method in VASP, whose static constant erred by about 25% against measured oxides. That one was 1.6 to 1.8 times too high for five of nine films with much La or Zr, and only 0.4 to 0.6 of the four highest measured constants, those of Nb₂O₅, SrTa₂O₆, LaLuO₃ and a bismuth borate.", "electronic_dielectric_constant": 4.68, "static_dielectric_constant": 33.9, "mean_born_charges_e": {"Bi": 4.31, "Ge": 3.93, "O": -2.56, "Ta": 6.04}}, "run_times": ["r²SCAN+rVV10 relaxation, perturbation theory with a field and Allen–Feldman sums in our DFT code (100 atoms): 697 s on 16 vCPUs (AMD EPYC)."]}